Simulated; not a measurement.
{"material": "amorphous SiO₂/largely crystalline HfO₂ with an oxide layer of 75% Nb and 25% Ac", "family": "dipole layers between amorphous silica and largely crystalline hafnia", "design": {"dopant": "Ac", "codopant": "Nb", "share": 75}, "added_cations_1e14_per_cm2": {"Ac": 1.81, "Nb": 5.44}, "method": "Learned potentials made this structure. NEP89 quenched the two films, and PET-MAD relaxed them, and then, with every mass set to 25 u, melted the middle of the stack at 5000 K, held it at 3200 K for 4.5 ps, cooled it to 1400 K in 9 ps and then to 100 K, and relaxed it. r²SCAN at 500 eV (PAW, Γ point, dipole correction) then relaxed it for up to 12 steps, towards 0.12 eV/Å. Atoms tagged 0 stayed where the potentials put them, and those tagged 2 moved as one body. The undoped stacks' and crystalline oxides' values were calculated beforehand in the DFT code, with the same PAW files. A threshold shift is the vacuum step of a blank, which is the same stack with a layer of HfO₂, less this stack's.", "check_against_measurements": "This method missed its check: for six elements, differences between mean shifts were 0.32 V off, where 0.25 was allowed and predicting no change gives 0.44. That supports a large change's direction, and not its size. The other quantities are unchecked. No measured shift was compared for Ac. No measured shift was compared for Nb.", "limits": "There is no silicon channel, gate metal or fixed charge, and the layer was put at the interface by hand. The potentials have no explicit long-range electrostatics. PET-MAD's energies favour large dipoles more than r²SCAN's do, so it probably exaggerates differences between layers. The slab's free faces can set its gap. The melt's height is fixed by an assumed volume for each oxide, which the added thickness mostly repeats.", "note": "This is one small glass. Its step scatters from glass to glass by 0.6 to 1.2 V, depending on the layer, so only the mean of many is a prediction. A state's shares are as the DFT code divides it among the atoms, and another division would give other shares.", "zero_of_the_shifts": "The blank only adds HfO₂ to HfO₂, which should shift nothing, yet its vacuum step lies 0.26 ± 0.05 V from that of the stack with no layer, for an unknown cause. So the zero of these shifts is unsure by about that much, and those from the blank were mostly more negative than the measured ones. This layer's mean shift is negative from the blank and positive from the stack with no layer, so the calculation doesn't show which way it moves a threshold.", "threshold_shift_of_all_cells_V": {"mean": -0.181, "standard_error": 0.074, "cells": 128, "mean_from_the_stack_with_no_layer": 0.084}, "r2SCAN": {"vacuum_step_hafnia_less_silica_eV": -1.439, "slab_gap_eV": 3.324, "highest_filled_state_shares": {"O": 0.95, "Si": 0.01, "Hf": 0.02, "Nb": 0.01, "Ac": 0.01}, "lowest_empty_state_shares": {"O": 0.31, "Si": 0.02, "Hf": 0.01, "Nb": 0.66, "Ac": 0.0}, "threshold_shift_V": -0.456, "largest_force_left_eV_per_angstrom": 0.079, "dopants": {"Ac": {"effective_coordination_number": 5.38, "oxygen_bond_angstrom": 2.551, "share_of_its_oxygens_on_Si": 0.2, "share_of_its_oxygens_on_Hf": 0.6}, "Nb": {"effective_coordination_number": 4.97, "oxygen_bond_angstrom": 1.938, "share_of_its_oxygens_on_Si": 0.28, "share_of_its_oxygens_on_Hf": 0.59}}, "Si_O_Si_bridges": 42, "oxygens_on_one_Si": 12, "O_O_bonds": 0}, "structure_from_the_learned_potentials": {"cell_angstrom": [10.5, 10.5, 30.0], "elements": "O O O O Si Si O Si Si Si Si O O Si O O O O Si O O O Si O O O Si Si O Si Si Si Si O O O O Si O O O Si O Si O O O O Si O O O O O O Si Si O Si O O O O O Si O O O O Si O O Hf O O O O O O O O O O O O O O Hf O Hf O Hf O O Hf O O O O O Hf Hf O Hf O O O O O Hf O Hf Hf Hf O Hf O Hf O Hf O O O O O O Hf Hf Hf O Hf O O O Hf Hf Hf O O O O Hf Hf O O O O Nb O O O Nb O Nb Nb O O O O Ac O O O O Ac O O Nb Nb O", "tags": "11100110101111110100100100100100010101110111101110000011010011101010010111211112112221122211221212112121222222211222121212121112221211212112111211111111111111111111111111", "positions_angstrom": [[6.37, 7.799, 16.148], [7.808, 9.696, 11.031], [0.826, 6.664, 13.27], [1.158, 9.436, 7.351], [10.282, 9.322, 8.157], [9.161, 9.867, 13.883], [6.059, 5.923, 11.243], [3.871, 9.848, 6.665], [10.441, 6.321, 11.945], [7.702, 5.45, 6.616], [3.482, 0.387, 9.47], [4.146, 10.076, 10.67], [1.482, 3.43, 10.802], [6.755, 10.172, 12.231], [4.019, 0.948, 14.12], [9.634, 4.95, 12.193], [6.388, 6.367, 6.417], [3.945, 7.409, 15.102], [8.786, 3.986, 9.01], [4.925, 8.612, 6.495], [10.265, 4.538, 9.182], [4.45, 1.598, 8.986], [5.206, 7.167, 7.178], [3.684, 5.853, 12.996], [5.641, 7.363, 8.743], [8.546, 9.056, 5.577], [4.277, 8.753, 11.533], [4.771, 2.083, 7.473], [7.656, 3.997, 5.882], [1.173, 4.735, 9.904], [1.164, 9.407, 5.739], [3.706, 4.853, 8.073], [9.131, 0.048, 5.98], [4.719, 5.002, 9.335], [3.899, 6.18, 7.138], [8.154, 3.574, 10.417], [9.299, 10.493, 7.61], [8.569, 3.759, 11.976], [7.652, 10.361, 13.548], [4.078, 7.408, 10.674], [9.624, 7.906, 7.696], [2.023, 2.008, 11.317], [3.022, 8.689, 12.588], [10.365, 2.059, 13.565], [3.564, 2.106, 11.734], [0.422, 7.996, 5.331], [2.053, 0.967, 10.035], [5.682, 8.925, 12.318], [5.174, 6.425, 9.984], [3.931, 3.467, 7.241], [6.352, 2.299, 7.341], [4.395, 0.877, 6.43], [0.125, 0.099, 5.274], [2.744, 9.601, 5.48], [10.016, 0.679, 14.474], [5.352, 6.754, 15.563], [9.46, 7.758, 6.061], [5.922, 1.076, 12.165], [7.792, 2.586, 6.687], [8.871, 6.288, 5.841], [5.97, 4.372, 18.814], [9.176, 2.357, 12.502], [7.906, 5.964, 17.25], [8.246, 1.367, 5.698], [4.637, 1.784, 12.914], [8.867, 2.793, 7.899], [9.97, 9.642, 12.473], [2.251, 5.004, 8.772], [7.91, 5.144, 8.222], [9.325, 9.044, 11.107], [3.472, 9.816, 8.253], [10.224, 9.379, 9.785], [2.085, 2.499, 19.251], [3.339, 7.734, 19.263], [1.564, 9.5, 24.724], [6.221, 7.832, 19.089], [3.288, 5.914, 21.05], [7.771, 9.718, 17.536], [4.882, 5.378, 16.368], [6.807, 6.001, 24.726], [3.316, 9.548, 21.083], [3.451, 4.292, 19.035], [1.879, 7.749, 22.907], [9.622, 9.504, 24.674], [9.618, 6.009, 24.681], [8.476, 9.47, 20.971], [0.738, 0.714, 18.985], [5.659, 0.752, 24.295], [4.409, 4.259, 22.714], [8.251, 6.005, 23.205], [5.809, 9.504, 20.856], [4.749, 7.731, 20.642], [4.409, 0.752, 22.709], [7.135, 4.254, 22.911], [7.383, 5.991, 19.189], [7.134, 0.753, 22.91], [5.797, 2.513, 17.184], [4.365, 6.012, 24.672], [8.434, 2.183, 17.096], [8.541, 4.121, 19.073], [5.663, 4.253, 24.298], [4.735, 0.784, 20.594], [7.133, 7.753, 22.913], [4.762, 4.281, 20.659], [1.882, 0.752, 22.907], [9.661, 0.753, 22.72], [9.621, 2.503, 24.675], [6.808, 9.503, 24.727], [1.88, 4.256, 22.901], [2.997, 9.501, 23.191], [4.366, 9.504, 24.664], [9.993, 0.834, 20.722], [2.114, 9.509, 19.425], [0.416, 0.751, 24.302], [9.66, 4.256, 22.722], [5.659, 7.752, 24.299], [8.699, 0.862, 19.192], [0.417, 4.252, 24.302], [10.153, 6.842, 16.433], [0.414, 7.75, 24.305], [10.235, 9.487, 16.936], [1.563, 5.998, 24.725], [8.557, 6.001, 20.955], [1.564, 2.505, 24.718], [7.258, 4.136, 12.796], [0.859, 7.794, 18.941], [7.154, 2.472, 18.781], [3.0, 6.003, 23.193], [8.249, 9.503, 23.203], [4.366, 2.504, 24.663], [9.89, 4.189, 20.593], [6.808, 2.503, 24.722], [5.844, 2.546, 20.564], [0.66, 2.521, 20.75], [8.251, 2.503, 23.201], [9.95, 7.747, 20.564], [2.998, 2.504, 23.189], [3.285, 2.575, 20.987], [8.64, 2.506, 21.125], [9.662, 7.75, 22.721], [0.552, 9.49, 20.836], [2.064, 6.04, 19.334], [8.35, 7.938, 16.637], [4.408, 7.752, 22.711], [1.081, 6.061, 10.814], [8.96, 8.613, 14.827], [5.856, 5.985, 20.758], [2.62, 7.253, 13.689], [6.198, 0.601, 19.073], [0.562, 5.996, 20.717], [2.113, 6.278, 17.227], [9.694, 0.721, 17.465], [1.657, 8.45, 15.026], [5.574, 5.007, 12.869], [1.216, 7.853, 16.776], [8.674, 7.788, 18.982], [2.326, 9.424, 17.372], [6.091, 6.099, 14.24], [9.388, 7.431, 11.383], [2.32, 0.588, 15.63], [1.175, 1.595, 12.656], [0.129, 3.261, 14.562], [0.831, 4.223, 18.857], [4.926, 3.324, 13.433], [9.917, 4.279, 16.632], [3.306, 0.79, 19.151], [0.497, 1.854, 16.833], [4.559, 3.822, 17.359], [7.248, 9.46, 19.376], [3.025, 2.764, 17.092]]}, "structure_after_r2SCAN": {"cell_angstrom": [10.5, 10.5, 30.0], "elements": "O O O O Si Si O Si Si Si Si O O Si O O O O Si O O O Si O O O Si Si O Si Si Si Si O O O O Si O O O Si O Si O O O O Si O O O O O O Si Si O Si O O O O O Si O O O O Si O O Hf O O O O O O O O O O O O O O Hf O Hf O Hf O O Hf O O O O O Hf Hf O Hf O O O O O Hf O Hf Hf Hf O Hf O Hf O Hf O O O O O O Hf Hf Hf O Hf O O O Hf Hf Hf O O O O Hf Hf O O O O Nb O O O Nb O Nb Nb O O O O Ac O O O O Ac O O Nb Nb O", "tags": "11100110101111110100100100100100010101110111101110000011010011101010010111211112112221122211221212112121222222211222121212121112221211212112111211111111111111111111111111", "positions_angstrom": [[6.785, 7.748, 16.256], [8.01, 9.719, 11.07], [1.12, 6.711, 13.275], [1.158, 9.436, 7.351], [10.282, 9.322, 8.157], [9.382, 9.937, 13.94], [6.211, 5.883, 11.188], [3.871, 9.848, 6.665], [10.671, 6.358, 11.994], [7.702, 5.45, 6.616], [3.543, 0.353, 9.501], [4.297, 10.047, 10.656], [1.578, 3.405, 10.799], [6.965, 10.2, 12.257], [4.317, 0.974, 14.077], [9.848, 4.985, 12.193], [6.388, 6.367, 6.417], [4.315, 7.405, 15.194], [8.786, 3.986, 9.01], [4.925, 8.612, 6.495], [10.281, 4.522, 9.211], [4.45, 1.598, 8.986], [5.206, 7.167, 7.178], [3.967, 5.888, 13.099], [5.641, 7.363, 8.743], [8.546, 9.056, 5.577], [4.466, 8.772, 11.584], [4.771, 2.083, 7.473], [7.656, 3.997, 5.882], [1.203, 4.71, 9.919], [1.164, 9.407, 5.739], [3.706, 4.853, 8.073], [9.131, 0.048, 5.98], [4.726, 5.008, 9.334], [3.899, 6.18, 7.138], [8.249, 3.587, 10.467], [9.299, 10.493, 7.61], [8.785, 3.787, 11.999], [7.847, 10.352, 13.593], [4.222, 7.4, 10.776], [9.624, 7.906, 7.696], [2.184, 2.028, 11.375], [3.287, 8.723, 12.724], [10.579, 2.135, 13.65], [3.751, 2.137, 11.711], [0.422, 7.996, 5.331], [2.148, 0.913, 10.155], [5.887, 8.961, 12.329], [5.242, 6.405, 9.995], [3.931, 3.467, 7.241], [6.352, 2.299, 7.341], [4.395, 0.877, 6.43], [0.125, 0.099, 5.274], [2.744, 9.601, 5.48], [10.207, 0.753, 14.524], [5.733, 6.749, 15.628], [9.46, 7.758, 6.061], [6.157, 1.113, 12.115], [7.792, 2.586, 6.687], [8.871, 6.288, 5.841], [6.499, 4.431, 19.008], [9.433, 2.402, 12.518], [8.407, 6.019, 17.476], [8.246, 1.367, 5.698], [4.869, 1.828, 12.856], [8.867, 2.793, 7.899], [10.172, 9.71, 12.514], [2.251, 5.004, 8.772], [7.91, 5.144, 8.222], [9.52, 9.078, 11.165], [3.472, 9.816, 8.253], [10.328, 9.377, 9.781], [2.67, 2.532, 19.47], [3.892, 7.759, 19.452], [2.206, 9.53, 24.942], [6.762, 7.868, 19.296], [3.887, 5.964, 21.259], [8.251, 9.714, 17.737], [5.348, 5.368, 16.471], [7.449, 6.032, 24.945], [3.926, 9.555, 21.28], [4.001, 4.344, 19.256], [2.521, 7.78, 23.125], [10.264, 9.535, 24.892], [10.261, 6.039, 24.9], [9.086, 9.501, 21.208], [1.287, 0.797, 19.133], [6.302, 0.782, 24.514], [5.051, 4.29, 22.932], [8.893, 6.036, 23.423], [6.42, 9.53, 21.086], [5.319, 7.765, 20.839], [5.051, 0.782, 22.927], [7.777, 4.284, 23.129], [7.947, 6.033, 19.425], [7.776, 0.784, 23.129], [6.313, 2.548, 17.422], [5.007, 6.042, 24.89], [8.945, 2.214, 17.349], [9.085, 4.164, 19.301], [6.305, 4.284, 24.517], [5.32, 0.81, 20.808], [7.775, 7.784, 23.132], [5.344, 4.323, 20.865], [2.524, 0.782, 23.125], [10.303, 0.784, 22.939], [10.263, 2.534, 24.894], [7.45, 9.534, 24.945], [2.522, 4.286, 23.119], [3.639, 9.532, 23.409], [5.008, 9.535, 24.882], [10.582, 0.869, 20.917], [2.699, 9.539, 19.593], [1.059, 0.782, 24.52], [10.302, 4.286, 22.94], [6.301, 7.783, 24.518], [9.251, 0.835, 19.412], [1.059, 4.283, 24.521], [10.583, 6.932, 16.585], [1.056, 7.781, 24.523], [10.723, 9.544, 17.077], [2.205, 6.029, 24.943], [9.166, 6.033, 21.183], [2.206, 2.536, 24.936], [7.516, 4.176, 12.878], [1.396, 7.814, 19.132], [7.694, 2.502, 18.992], [3.642, 6.034, 23.412], [8.891, 9.534, 23.421], [5.008, 2.535, 24.881], [10.481, 4.216, 20.797], [7.45, 2.534, 24.941], [6.431, 2.589, 20.777], [1.265, 2.54, 20.982], [8.893, 2.534, 23.42], [10.532, 7.784, 20.779], [3.64, 2.535, 23.407], [3.897, 2.609, 21.203], [9.253, 2.531, 21.338], [10.304, 7.781, 22.939], [1.161, 9.535, 21.003], [2.622, 6.064, 19.542], [8.747, 7.989, 16.754], [5.051, 7.782, 22.929], [1.221, 6.056, 10.802], [9.281, 8.71, 14.944], [6.451, 6.022, 20.99], [2.911, 7.267, 13.814], [6.761, 0.629, 19.303], [1.16, 6.034, 20.937], [2.559, 6.256, 17.418], [10.229, 0.75, 17.652], [2.025, 8.424, 15.197], [5.838, 5.055, 12.888], [1.678, 7.843, 16.998], [9.217, 7.828, 19.234], [2.816, 9.409, 17.538], [6.413, 6.142, 14.258], [9.605, 7.479, 11.488], [2.708, 0.495, 15.664], [1.421, 1.68, 12.78], [0.303, 3.342, 14.651], [1.372, 4.235, 19.097], [5.155, 3.368, 13.367], [10.36, 4.335, 16.838], [3.865, 0.801, 19.387], [0.98, 1.84, 16.878], [5.076, 3.863, 17.566], [7.826, 9.485, 19.613], [3.55, 2.782, 17.371]]}, "run_times": ["melt and quench of 2 cells with the learned potential PET-MAD, 64 runs (170 atoms): 3,037 to 6,193 s each on 4 vCPUs (AMD EPYC, Intel Xeon).", "r²SCAN relaxation, 128 runs (170 atoms): 350 to 2,711 s each on 16 vCPUs (AMD EPYC, Intel Xeon).", "HSE06 single point, 4 runs (170 atoms): 1,071 to 3,193 s each on 16 vCPUs (AMD EPYC, Intel Xeon)."]}